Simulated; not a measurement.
{"formula": "LaNiCuP2", "space_group": "I-4m2", "property": "band gap", "method": {"name": "HSE06, without phonons or spin–orbit coupling", "program": "dft", "known_error": "In our tests HSE06 closed several narrow gaps, of up to 0.3 eV, and an optical one of 0.75 eV. A zero can also be false where the real crystal has a lower symmetry."}, "structure": {"cell": {"a": 3.904, "c": 10.819}, "sites": [["La", "2a", 0, 0, 0], ["Ni", "2c", 0, 0.5, 0.25], ["Cu", "2d", 0, 0.5, 0.75], ["P", "4e", 0, 0, 0.361]], "relaxed_in": "r²SCAN", "starting_structure": "a calculated one from the Alexandria database"}, "values": {"band_gap_eV": 0.0}, "ground_state": {"method": "r²SCAN", "program": "dft", "energy_above_hull_meV_per_atom": 26, "band_gap_eV": 0.0, "magnetic_order": "none"}, "run_times": {"this_property": ["HSE06 single point with band energies (5 atoms, 243 k-points, bands at 9 k-points): 28 s on 16 vCPUs (AMD EPYC)."]}}